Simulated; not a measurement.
{"formula": "ScMnFe4", "space_group": "F-43m", "property": "Bader charges", "method": {"name": "r²SCAN, with Bader's analysis of the density", "program": "our DFT code", "known_error": "In our tests on over 100 crystals, our DFT code's and VASP's mean charges of an element differed by 0.01 e in the median, and by about 0.3 e at most, in perchlorates, where our DFT code's match a calculation with all the electrons."}, "notes": ["A Bader charge is not an oxidation state: in a salt it's usually smaller, and in an alloy it also counts how the atoms share the space.", "Our own script averages the atoms' charges, and gives any maximum of the density on a bond between two like atoms of a non-metal or metalloid to those atoms.", "Electrons between the atoms, as in an electride, count as an atom's unless the density has a maximum there.", "The remaining notes are on the crystal's structure and ground state.", "r²SCAN puts the magnetic metals Cr, Fe and Co too low in energy beside many of their compounds, so one that has been made can seem unstable, most of all where that element is among its competing phases.", "r²SCAN can give a metal moments that are too large, or that the real one lacks, and can choose the wrong order."], "values": {"mean_charges_e": {"Sc": 1.51, "Mn": 0.29, "Fe": -0.45}, "mean_basin_volumes_Å3": {"Sc": 10.6, "Mn": 14.6, "Fe": 14.7}}, "structure": {"cell": {"a": 6.95}, "sites": [["Sc", "4a", 0, 0, 0], ["Mn", "4c", 0.25, 0.25, 0.25], ["Fe", "16e", 0.6249, 0.6249, 0.6249]], "relaxed_in": "r²SCAN", "starting_structure": "a calculated one from the Alexandria database"}, "ground_state": {"method": "r²SCAN", "program": "our DFT code", "energy_above_hull_meV_per_atom": 71, "magnetic_order": "ferrimagnetic"}, "run_times": {"this_property": ["Our DFT code, r²SCAN single point with Bader charges (6 atoms, 1,024 k-points, spin-polarised): 40 s on 4 vCPUs (AMD EPYC)."]}}